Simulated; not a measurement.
{"formula": "AlSbO4", "space_group": "Cmmm", "property": "electronic permittivity and Born charges", "method": {"name": "HSE06 perturbation theory, with the ions held, on the structure from r²SCAN", "program": "dft", "known_error": "In our tests of HSE06 on 19 crystals without moments, the electronic permittivity was typically 2% from the measured one, and at worst 35% too low."}, "notes": ["The indices and the reflectance, at normal incidence, hold well below the gap and above the vibrations, and the polarisability is by Clausius and Mossotti's relation. A single permittivity is a mean over directions, and the single index and the reflectance follow from the mean electronic permittivity. The principal indices are listed lowest first, and the birefringence is their spread.", "Tensors have x along a and y in the plane of a and b, and a Born tensor is that of the atom at its site's listed position, with a row for each direction of the field. An element's sites are numbered in the structure's order.", "The structure's stability wasn't tested in HSE06.", "The values leave out spin–orbit coupling.", "The remaining notes are on the crystal's structure and ground state.", "The gap in r²SCAN is typically 20 to 30% too narrow, by our tests."], "values": {"electronic_permittivity": 3.58, "refractive_index": 1.89, "principal_refractive_indices": [1.809, 1.919, 1.943], "birefringence": 0.134, "reflectance_below_the_gap": 0.095, "electronic_polarisability_Å3_per_formula_unit": 6.75, "electronic_permittivity_tensor": [[3.68, 0, 0], [0, 3.27, 0], [0, 0, 3.78]], "born_charges_e": [{"site": "Al", "mean": 3.39, "tensor": [[3.32, 0, 0], [0, 3.64, 0], [0, 0, 3.21]]}, {"site": "Sb", "mean": 4.65, "tensor": [[4.63, 0, 0], [0, 3.8, 0], [0, 0, 5.51]]}, {"site": "O1", "mean": -2.03, "tensor": [[-2.65, 0, 0], [0, -1.4, 0], [0, 0, -2.03]]}, {"site": "O2", "mean": -1.99, "tensor": [[-1.33, 0, 0], [0, -2.31, 0], [0, 0, -2.33]]}]}, "structure": {"cell": {"a": 6.287, "b": 6.453, "c": 3.016}, "sites": [["Al", "2a", 0, 0, 0], ["Sb", "2c", 0.5, 0, 0.5], ["O", "4h", 0.1895, 0, 0.5], ["O", "4i", 0, 0.2984, 0]], "relaxed_in": "r²SCAN", "starting_structure": "a calculated one from the Materials Project"}, "ground_state": {"method": "r²SCAN", "program": "dft", "energy_above_hull_meV_per_atom": 8, "magnetic_order": "none"}, "notes_on_the_results": {"notes": ["The remaining notes are on the crystal's structure and ground state.", "The crystal lies 8 meV per atom above another structure of this formula, one from OQMD in space group I4_1md."]}, "run_times": {"this_property": ["HSE06 single point (6 atoms, 64 k-points): 5 s on 16 vCPUs (AMD EPYC).", "HSE06 DFPT permittivity and Born charges with their ground state (6 atoms, 64 k-points, further k-points of its own for the field's response): 14 s on 16 vCPUs (AMD EPYC).", "Together these used 5.1 vCPU-minutes."]}}